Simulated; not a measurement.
{"formula": "CaRh2In5", "space_group": "Immm", "property": "relaxed structure and formation energy", "method": {"name": "r²SCAN", "program": "dft", "known_error": "On alloys and other crystals with few anions or none in our tests, it missed measured formation enthalpies by 0.05 eV per atom and volumes by 1.5% on average. Its competing phases and elements may have used any of our builds. Put on one zero, their energies agreed within 0.13 meV per atom in nine of ten, but about one magnetic run in fifty ended in another state."}, "notes": ["A learned potential took the relaxation's first steps, and DFT finished it. No distortion of lower symmetry was looked for, except any that an order of spins or orbitals brings, so the crystal may be unstable against one.", "The hull is built from a list of measured and predicted phases of these elements, in the same method. Most of those were relaxed by a learned potential and then loosely by DFT, which in a few left the potential's cell as it was.", "In our tests the cohesive energies of 22 transition metals missed by 0.4 eV per atom on average, and a compound carries its elements' errors in proportion.", "The states at the Fermi level are averaged over about 0.1 eV.", "A label such as In1 counts that element's sites, in the structure's order.", "The formation energy is relative to fcc Ca, fcc Rh and tetragonal In.", "Our list of phases has no other structure of this formula, so none was compared."], "values": {"formation_energy_eV_per_atom": -0.448, "energy_above_hull_meV_per_atom": 78, "cohesive_energy_eV_per_atom": 3.57, "band_gap_eV": 0.0, "states_at_fermi_level_per_eV_per_atom": 0.4, "unenhanced_sommerfeld_coefficient_mJ_per_K2_per_mol_of_atoms": 0.94, "density_g_per_cm3": 7.56, "volume_Å3_per_atom": 22.5, "magnetic_order": "none", "dimensions_of_bonding": 3, "is_polar": false, "nearest_neighbours_Å": {"Rh–In": 2.61, "Ca–In": 3.52}, "neighbours": {"Ca": "10 In (8 at 3.52 and 2 at 3.97 Å), 4 Rh at 3.57 Å and 2 Ca at 4.10 Å", "Rh": "7 In (1 at 2.61, 2 at 2.66 and 4 at 2.79 Å) and 2 Ca at 3.57 Å", "In1": "2 Rh at 2.61 Å (180° apart), 8 In at 3.10 Å and 2 Ca at 3.97 Å", "In2": "3 Rh (1 at 2.66 and 2 at 2.79 Å), 6 In at 3.10 to 3.30 Å and 2 Ca at 3.52 Å"}, "lowest_mixture_of_other_formulas": [{"formula": "CaRhIn4", "space_group": "Pmma", "share_of_atoms": 0.562, "formation_energy_eV_per_atom": -0.523, "structure_is_from": "the Materials Project"}, {"formula": "Rh5In6", "space_group": "P-3m1", "share_of_atoms": 0.344, "formation_energy_eV_per_atom": -0.512, "structure_is_from": "our own calculations"}, {"formula": "CaIn2", "space_group": "P6_3/mmc", "share_of_atoms": 0.094, "formation_energy_eV_per_atom": -0.594, "structure_is_from": "the Materials Project"}], "energy_above_that_mixture_meV_per_atom": 78}, "structure": {"cell": {"a": 4.099, "b": 7.936, "c": 11.068}, "sites": [["Ca", "2a", 0, 0, 0], ["Rh", "4j", 0.5, 0, 0.2641], ["In", "2d", 0.5, 0, 0.5], ["In", "8l", 0, 0.2056, 0.3507]], "relaxed_in": "r²SCAN", "before_relaxation": {"source": "a calculated one from the Alexandria database", "space_group": "Immm", "cell": {"a": 4.132, "b": 8.079, "c": 11.032}, "sites": [["Ca", "2a", 0, 0, 0], ["Rh", "4j", 0.5, 0, 0.261], ["In", "2d", 0.5, 0, 0.5], ["In", "8l", 0, 0.2046, 0.3509]]}}, "notes_on_the_results": {"notes": ["No lower state came from starting with parallel or opposed spins."]}, "run_times": {"relaxation_and_ground_state": ["The learned potential PET-MAD, first guess at the structure, which DFT may not use (8 atoms): 15 s on 4 vCPUs (AMD EPYC).", "r²SCAN single point, 6 runs (8 atoms): from 5 s (288 k-points, light settings) to 24 s (540 k-points) on 4 vCPUs (AMD EPYC), summing to 78 s.", "r²SCAN single point, 4 runs (16 atoms, 144 k-points, spin-polarised, light settings): 11 to 37 s each on 16 vCPUs (Intel Xeon), summing to 75 s.", "r²SCAN relaxation, 2 runs (8 atoms): 8 s (288 k-points, 7 steps) and 18 s (540 k-points, 4 steps) on 16 vCPUs.", "r²SCAN single point with band energies (8 atoms, 288 k-points, bands at 192 k-points): 14 s on 16 vCPUs (Intel Xeon).", "Together these used 37 vCPU-minutes."]}}